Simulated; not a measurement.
{"formula": "CaMnO2", "space_group": "P4/mmm", "property": "magnetic ordering temperature, exchange couplings and magnons", "method": {"name": "r²SCAN linear response, with a classical Monte Carlo", "program": "The DFT code and UppASD 6.0.2"}, "notes": ["The spins are turned slightly, with all the electrons free to relax, and the energy is mapped on E = −Σ J e·e over pairs of unit vectors, so a positive J favours parallel spins.", "The magnons are from linear spin-wave theory without anisotropy.", "The response leaves out the U with which the crystal was relaxed.", "The Curie–Weiss temperature is much rougher than an ordering temperature, and can have the wrong sign where couplings compete.", "A coupling's neighbours are the number of such pairs that an atom of its first site has, on average.", "With the same couplings, quantum spins S would have mean-field and Curie–Weiss temperatures (S + 1)/S times as large as these classical ones.", "The remaining notes are on the crystal's structure and ground state.", "In our tests on oxides of divalent Mn or Ni, the gap in r²SCAN with a U was mostly too narrow, by up to 1.8 eV.", "r²SCAN+U can choose the wrong magnetic order, or give one to a crystal that really has none."], "structure": {"cell": {"a": 3.274, "c": 4.606}, "sites": [["Ca", "1a", 0, 0, 0], ["Mn", "1d", 0.5, 0.5, 0.5], ["O", "1b", 0, 0, 0.5], ["O", "1c", 0.5, 0.5, 0]], "relaxed_in": "r²SCAN+U (U = 1.7 eV on Mn)", "starting_structure": "a calculated one from the Materials Project"}, "values": {"neel_temperature_K": 109, "mean_field_temperature_K": 157, "curie_weiss_temperature_K": -242, "model_keeps_the_order": true, "magnon_bandwidth_meV": 20, "fastest_magnon_speed_km_per_s": 8.1, "slowest_magnon_speed_km_per_s": 6.2, "mean_spins_with_what_they_induce_μB": {"Mn": 4.94}, "chief_couplings": [{"pair": "Mn–Mn", "distance_Å": 3.27, "neighbours": 4, "spins": "half opposed", "J_meV": -3.92}, {"pair": "Mn–Mn", "distance_Å": 4.61, "neighbours": 2, "spins": "opposed", "J_meV": -7.87}, {"pair": "Mn–Mn", "distance_Å": 4.63, "neighbours": 4, "spins": "opposed", "J_meV": -6.86}, {"pair": "Mn–Mn", "distance_Å": 6.53, "neighbours": 8, "spins": "parallel", "J_meV": -0.27}, {"pair": "Mn–Mn", "distance_Å": 6.55, "neighbours": 4, "spins": "parallel", "J_meV": -0.15}, {"pair": "Mn–Mn", "distance_Å": 7.32, "neighbours": 8, "spins": "half opposed", "J_meV": -0.12}]}, "ground_state": {"method": "r²SCAN+U", "program": "dft", "energy_above_hull_meV_per_atom": 42, "magnetic_order": "antiferromagnetic"}, "notes_on_the_results": {"notes": ["In this calculation it is an insulator.", "All of one atom's couplings add up to: Mn +41.1 meV. In such a sum each counts as positive where it favours this order. The model fades them out between 7 and 14 Å, and each sum is of the faded ones, though the chief couplings are given whole. In the model, parallel spins lie 52 meV per spin above this order, with the structure held.", "In the model this order is stable against every small turn, so no spiral, canting or other order lies lower.", "The response is on a k-mesh of 225 points, with a smearing of 0.05 eV.", "For Cr, Mn, Fe and Ni, r²SCAN's couplings are usually too strong (judging by Alaei et al., arXiv:2504.15764). Classical spins order too low, which partly hides that in the temperature.", "The remaining notes are on the crystal's structure and ground state.", "Another structure of this formula, one from the Materials Project in space group Pmmn, lies 23 meV per atom below the crystal."]}, "run_times": {"this_property": ["r²SCAN single point (8 atoms, 128 k-points, spin-polarised, light settings): 11 s on 4 vCPUs (Intel Xeon).", "r²SCAN single point with exchange couplings (8 atoms, 225 k-points, spin-polarised): 3.7 min on 4 vCPUs (Intel Xeon).", "UppASD, classical Heisenberg Monte Carlo temperature scan with the model's ground state and spin waves (2 spins and 234 couplings per cell, supercells of some thousands of spins): 1.7 min on 2 vCPUs (Intel Xeon).", "Together these used 19 vCPU-minutes."]}}